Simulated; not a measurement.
{"formula": "BaCuF6", "space_group": "R-3m", "property": "electric field gradients and quadrupole couplings", "method": {"name": "r²SCAN", "program": "dft", "known_error": "In our tests on 74 crystals, none a known magnet or with a U, 83 quadrupole couplings lay typically 10% from the measured ones, but small ones can be far off, and in four salts with nearly degenerate d orbitals Fe's Mössbauer splittings were mostly 1.6 to 3 times too large."}, "notes": ["The gradients are for atoms at rest. Vzz is the tensor's principal value of largest size. A coupling is the size of eQVzz/h, for the isotope's tabulated quadrupole moment Q (Stone, IAEA, INDC(NDS)-0833, 2021).", "The gradients are those of the magnetic state, whose order, uneven filling of the orbitals or slight distortion can give a site a gradient or an asymmetry that the structure's symmetry forbids. Where it makes a site's atoms differ, the largest is given. An NQR line leaves out the hyperfine field of that order, which would split it.", "The remaining notes are on the crystal's structure and ground state.", "Without a U, r²SCAN can turn an insulating oxide or halide with moments into a metal.", "r²SCAN can give a metal moments that are too large, or that the real one lacks, and can choose the wrong order."], "caution": "Some of these results are doubtful; see the notes after them.", "structure": {"cell": {"a": 7.373, "c": 6.968}, "sites": [["Ba", "3a", 0, 0, 0], ["Cu", "3b", 0, 0, 0.5], ["F", "18h", 0.114, 0.886, 0.6572]], "relaxed_in": "r²SCAN", "starting_structure": "a calculated one, made by putting other elements into a structure from the Materials Project or the Crystallography Open Database and relaxing it with the learned potential PET-OMat"}, "values": {"sites": {"Ba": {"Vzz_1e21_V_per_m2": -3.12, "asymmetry": 0.0, "isotope": "137Ba", "quadrupole_coupling_size_MHz": 17.8, "highest_NQR_line_MHz": 8.9}, "Cu": {"Vzz_1e21_V_per_m2": 0.35, "asymmetry": 0.0, "Vzz_axis": "along c", "isotope": "63Cu", "quadrupole_coupling_size_MHz": 1.87, "highest_NQR_line_MHz": 0.936}, "F": {"Vzz_1e21_V_per_m2": 22.2, "asymmetry": 0.17}}}, "ground_state": {"method": "r²SCAN", "program": "dft", "energy_above_hull_meV_per_atom": 11, "magnetic_order": "ferromagnetic", "kind_of_order_is_decided_in_this_method": false}, "notes_on_the_results": {"notes": ["By Löwdin's projections, Cu's d orbitals hold 8.71 electrons, and dxy + dx²−y² − (dxz + dyz)/2 − dz² is +0.02, with z along the axis of Vzz. These counts move charge from anions to cations, so they compare only between sites with like neighbours, and to about 0.03 electron. A positive imbalance makes Vzz more positive, but uneven p orbitals, which aren't counted, often outweigh it.", "At Ba and F, a coarser mesh of k-points may change the gradient by up to a quarter, or by 0.04 × 10²¹ V/m² where it is small.", "The remaining notes are on the crystal's structure and ground state.", "The magnetic order is undecided, since the lowest states are too close to rank with confidence.", "The Cu ions lie on a symmetry axis and, by a rough count from the net moment, may have their d level partly filled. Uniform strains that split it led to no clearly lower state, but no run started from a Jahn–Teller distortion that alternates from ion to ion. So r²SCAN could have missed a gap that needs such a distortion, or an order of the orbitals or charges."]}, "run_times": {"this_property": ["r²SCAN single point with electric field gradients, 2 runs (8 atoms, spin-polarised): 34 s (2,000 k-points) and 51 s (4,394 k-points) on 16 vCPUs (AMD EPYC).", "r²SCAN single point (8 atoms, 10×10×10 k-mesh, spin-polarised): 22 s on 16 vCPUs (AMD EPYC).", "Together these used 29 vCPU-minutes."]}}